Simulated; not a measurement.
{"formula": "BaYAuTe3", "space_group": "P2_1/m", "property": "effective masses", "method": {"name": "r²SCAN+rVV10 without spin–orbit coupling or phonons, as the bare bands' conductivity masses, averaged over each edge's carriers at 300 K", "program": "The DFT code and BoltzTraP2 26.3.1", "known_error": "In our tests against HSE06 with spin–orbit coupling, r²SCAN's mean masses were 8% off for the electrons of 12 semiconductors and 13% off for the holes of nine, which were mostly too light."}, "notes": ["A carrier's mass is the harmonic mean over directions.", "The distance to the next band is the least at one k-point, among the states within 0.1 eV of the edge.", "Spin–orbit coupling on its heavy atoms can change the masses markedly.", "Coordinates of k are in the reciprocal axes of the conventional cell.", "The remaining notes are on the crystal's structure and ground state.", "Without spin–orbit coupling, a narrow gap in r²SCAN+rVV10 of a compound of Sb, Te, Hg or Tl can be too wide as well as too narrow."], "caution": "The crystal's structure or ground state is in some doubt; see the notes after the results.", "structure": {"cell": {"a": 9.077, "b": 4.457, "c": 10.056, "beta": 105.08}, "sites": [["Ba", "2e", 0.1985, 0.25, 0.256], ["Y", "2e", 0.6796, 0.25, 0.1608], ["Au", "2e", 0.0823, 0.25, 0.5861], ["Te", "2e", 0.0978, 0.25, 0.8697], ["Te", "2e", 0.5565, 0.25, 0.8421], ["Te", "2e", 0.7471, 0.25, 0.4711]], "relaxed_in": "r²SCAN+rVV10", "starting_structure": "a calculated one from the Alexandria database"}, "values": {"electron_mass_mₑ": 0.4, "electron_masses_by_direction_mₑ": {"along b": 0.28, "at 7° from a": 0.3, "at 7° from the normal to the ab plane": 1.5}, "electron_density_of_states_mass_mₑ": 0.47, "effective_density_of_conduction_states_at_300_K_per_cm3": 8.1e+18, "conduction_bottom_at": "zone-boundary point k = (0, 0, 0.5)", "distance_to_the_next_conduction_band_eV": 0.28, "hole_mass_mₑ": 0.52, "hole_masses_by_direction_mₑ": {"along b": 0.22, "at 17° from the normal to the bc plane": 1.1, "at 17° from c": 3.4}, "hole_density_of_states_mass_mₑ": 0.81, "effective_density_of_valence_states_at_300_K_per_cm3": 1.8e+19, "valence_top_at": "Γ", "distance_to_the_next_valence_band_eV": 0.28}, "ground_state": {"method": "r²SCAN+rVV10", "program": "dft", "energy_above_hull_meV_per_atom": 18, "magnetic_order": "none"}, "notes_on_the_results": {"notes": ["The remaining notes are on the crystal's structure and ground state.", "The crystal lies 18 meV per atom above another structure of this formula, one from Alexandria in space group Cmcm."]}, "run_times": {"this_property": ["r²SCAN+rVV10 single point with band energies, 6 runs (12 atoms, 60 k-points): from 13 s (bands at 46 k-points) to 27 s (bands at 320 k-points) on 16 vCPUs (AMD EPYC), summing to 2.0 min.", "BoltzTraP2, band interpolation and Boltzmann transport (12 atoms, 4 bands, 664 irreducible k-points): 26 s on 4 vCPUs (AMD EPYC).", "Together these used 34 vCPU-minutes."]}}